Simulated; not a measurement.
{"formula": "CsTa(PO4)2", "space_group": "C2/m", "property": "lattice thermal conductivity", "of": {"temperature_K": 600}, "method": {"name": "the phonons' Boltzmann equation by relaxation times, with three-phonon and isotope scattering, and wave-like tunnelling between branches, on forces from r²SCAN", "program": "The DFT code and phono3py 4.13, with our own scripts for the force constants", "known_error": "In our tests near 300 K, some in PBEsol, crystals that were too anharmonic for this method or had imaginary modes came out at 0.3 to 4 times the measured value."}, "notes": ["The crystal is taken as perfectly ordered, and any mixing of its elements on one kind of site, as in a solid solution, would usually lower the conductivity, and greatly if their masses differ widely.", "An element's sites are numbered in the order in which the structure lists them.", "Wavevectors q are in the reciprocal axes of the conventional cell.", "The values leave out spin–orbit coupling.", "The remaining notes are on the crystal's structure and ground state.", "In a wide-gap oxide of Ti, V, Nb, Ta, Mo or W, the gap in r²SCAN is typically 0 to 15% below the measured edge of absorption, by our tests."], "caution": "Some of these results are doubtful; see the notes after them.", "structure": {"cell": {"a": 8.737, "b": 5.246, "c": 8.879, "beta": 93.39}, "sites": [["Cs", "2a", 0, 0, 0], ["Ta", "2c", 0, 0, 0.5], ["P", "4i", 0.3563, 0, 0.6922], ["O", "4i", 0.2113, 0, 0.5813], ["O", "4i", 0.322, 0, 0.8531], ["O", "8j", 0.0486, 0.2636, 0.3521]], "relaxed_in": "r²SCAN", "starting_structure": "a calculated one from the Materials Project"}, "values": {"conductivity_W_per_m_K": null}, "ground_state": {"method": "r²SCAN", "program": "dft", "energy_above_hull_meV_per_atom": 0, "magnetic_order": "none"}, "notes_on_the_results": {"notes": ["The conductivity isn't settled, since the fitted force constants give imaginary phonons, among them one of 20i cm⁻¹ at q = (2/3, 0, 1/3) (in the Brillouin zone of C2/m), with 95% of its kinetic energy on O (79% on O3 and 13% on O2), so the crystal may be unstable at 0 K in this method, though the error from the fit or the k-points can be as large in a soft mode.", "With the imaginary modes simply left out, phono3py gives 0.86 W/(m K) at 600 K, as a mean over directions, with principal values from 0.52 to 1.2. That is by relaxation times and tunnelling, and without four-phonon scattering. It may be far off, and counts as no value. In our test in DFT, five real crystals with modes of up to 110i cm⁻¹ came out at 0.3 to 1.9 times their measured conductivities.", "Its harmonic spectrum, by frozen waves, leaves it unsettled whether any mode is imaginary. The lowest came out at 13i cm⁻¹ at q = (1/2, 0, −1/4)."]}, "run_times": {"this_property": ["Drawing of randomly displaced supercells: 2 s on 4 vCPUs (AMD EPYC).", "r²SCAN single point, 72 runs: from 12 s (36 atoms, 6 k-points) to 25 s (60 atoms, 4 k-points) on 4 vCPUs (AMD EPYC), summing to 23 min.", "r²SCAN single point, 50 runs: from 7 s to 12 s (both of those: 60 atoms, 6 k-points) on 16 vCPUs (AMD EPYC), summing to 8.1 min.", "r²SCAN DFPT permittivity and Born charges with their ground state (12 atoms, 50 k-points, further k-points of its own for the field's response): 10 s on 16 vCPUs (AMD EPYC).", "phono3py, harmonic phonons, after a fit of force constants to given forces (12 atoms, 770 q-points): 82 s on 16 vCPUs (AMD EPYC).", "phono3py, phonon Boltzmann transport by relaxation times with three-phonon scattering, after a fit of force constants to given forces (12 atoms, 770 q-points): 3.6 min on 16 vCPUs (Intel Xeon).", "Together these used 5.0 vCPU-hours."]}}